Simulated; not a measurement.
{"formula": "ZnMn4O8", "space_group": "R-3m", "property": "relaxed structure and formation energy", "method": {"name": "r²SCAN+U (U = 1.7 eV on Mn)", "program": "dft", "known_error": "On oxides and halides with a U in our tests, it missed measured formation enthalpies by 0.03 eV per atom and volumes by 1% on average. Its competing phases and elements may have used any of our builds. Put on one zero, their energies agreed within 0.13 meV per atom in nine of ten, but about one magnetic run in fifty ended in another state."}, "notes": ["A learned potential took the relaxation's first steps, and DFT finished it. No distortion of lower symmetry was looked for, except any that an order of spins or orbitals brings, so the crystal may be unstable against one.", "The hull is built from a list of measured and predicted phases of these elements, in the same method. Most of those were relaxed by a learned potential and then loosely by DFT, which in a few left the potential's cell as it was.", "The energies of the metals with a U, and of O₂, F₂ and Cl₂, each have a shift that is fitted to measured formation enthalpies.", "A label such as Mn1 counts that element's sites, in the structure's order.", "The formation energy is relative to hcp Zn, Mn's fitted energy and O₂'s fitted energy.", "The relaxed crystal is itself among the listed phases, one from the Materials Project.", "Its gap is called direct or indirect in the zone of the magnetic cell, which is twice as large as the crystal's primitive cell and folds its bands.", "In our tests on oxides, the gap in r²SCAN with a U missed measured ones by 0.5 eV on average, and was about as often too wide as too narrow.", "r²SCAN+U can choose the wrong magnetic order, or give one to a crystal that really has none."], "caution": "Some of these results are doubtful; see the notes after them.", "values": {"formation_energy_eV_per_atom": -1.806, "energy_above_hull_meV_per_atom": 102, "band_gap_eV": 0.29, "gap_is_direct": false, "least_direct_gap_eV": 0.31, "density_g_per_cm3": 4.65, "volume_Å3_per_atom": 11.34, "magnetic_order": "antiferromagnetic", "kind_of_order_is_decided_in_this_method": false, "net_moment_μB_per_formula_unit": 0.0, "dimensions_of_bonding": 3, "is_polar": false, "nearest_neighbours_Å": {"Mn–O": 1.91, "Zn–O": 2.11}, "neighbours": {"Zn": "6 O at 2.11 Å [ZnO₆ octahedron, angles 78 to 102°]", "Mn1": "6 O at 2.12 Å [MnO₆ octahedron, angles 81 to 99°]", "Mn2": "6 O (4 at 1.91 and 2 at 1.95 Å) [MnO₆ octahedron, angles 81 to 99°]", "O1": "3 Mn at 1.95 Å", "O2": "3 Mn (2 at 1.91 and 1 at 2.12 Å) and 1 Zn at 2.11 Å"}, "shortest_distances_of_other_pairs_Å": {"Mn–Mn": 2.93, "Zn–Mn": 3.0}, "lowest_mixture_of_other_formulas": [{"formula": "Mn5O8", "space_group": "C2/m", "share_of_atoms": 0.5, "formation_energy_eV_per_atom": -1.976, "structure_is_from": "the Materials Project"}, {"formula": "Zn2Mn3O8", "space_group": "Pmn2_1", "share_of_atoms": 0.5, "formation_energy_eV_per_atom": -1.84, "structure_is_by_analogy": true}], "energy_above_that_mixture_meV_per_atom": 102}, "structure": {"cell": {"a": 5.863, "c": 14.855}, "sites": [["Zn", "3a", 0, 0, 0], ["Mn", "3b", 0, 0, 0.5], ["Mn", "9d", 0.5, 0, 0.5], ["O", "6c", 0, 0, 0.2316], ["O", "18h", 0.1503, 0.8497, 0.098]], "relaxed_in": "r²SCAN+U (U = 1.7 eV on Mn)", "before_relaxation": {"source": "a calculated one from the Alexandria database", "space_group": "R-3m", "cell": {"a": 6.004, "c": 15.007}, "sites": [["Zn", "3a", 0, 0, 0], ["Mn", "3b", 0, 0, 0.5], ["Mn", "9d", 0.5, 0, 0.5], ["O", "6c", 0, 0, 0.2319], ["O", "18h", 0.1513, 0.8487, 0.0982]]}}, "notes_on_the_results": {"notes": ["Through its 6 O, Zn shares edges with 6 Mn, and corners with 6 Mn. Through its 6 O, Mn1 shares edges with 6 Mn, and corners with 6 Zn. Through its 6 O, Mn2 shares edges with 2 Zn and 6 Mn.", "Learned potentials relaxed some other structures of this formula and put them higher, and DFT didn't calculate them, so one may still be lower. The nearest are in space groups P1 and Cm, and are estimated to lie about 25 and 25 meV per atom higher.", "The magnetic order is undecided, since the lowest states are too close to rank with confidence.", "The gap depends on the order: in r²SCAN+U and on the same k-points, another state, with a net moment of 4.0 μB per formula unit, has no gap.", "Occupations of the d shells' natural orbitals, out of 1 for each spin, with U = 1.7 eV on Mn: Mn1, majority 0.99 × 3, 0.98 × 2 and minority 0.11 × 2, 0.03 × 3; Mn2, majority 0.99 × 3, 0.52, 0.51 and minority 0.32, 0.31, 0.15, 0.10 × 2.", "The electrons with a U may settle in several states, and this is the lowest that a search found in this cell."]}, "run_times": {"relaxation_and_ground_state": ["The learned potential PET-OMat, first guess at the structure, which DFT may not use (13 atoms): 9 s on 4 vCPUs (AMD EPYC).", "r²SCAN+U single point, 14 runs (spin-polarised): from 9 s (13 atoms, 4×4×4 k-mesh) to 21 s (26 atoms, 25 k-points, light settings) on 4 vCPUs (AMD EPYC), summing to 3.5 min.", "r²SCAN+U single point, 11 runs (spin-polarised): from 8 s (13 atoms, 6×6×6 k-mesh, light settings) to 26 s (26 atoms, 392 k-points) on 16 vCPUs (AMD EPYC), summing to 2.7 min.", "r²SCAN+U search for the lowest filling of the orbitals, 2 runs (16 k-points, spin-polarised, light settings): 14 s (13 atoms) and 15 s (26 atoms) on 4 vCPUs (AMD EPYC).", "r²SCAN+U relaxation, 3 runs (spin-polarised): from 7 s (26 atoms, 64 k-points, 5 steps) to 20 s (13 atoms, 320 k-points, 7 steps) on 16 vCPUs (AMD EPYC), summing to 40 s.", "r²SCAN+U single point with band energies, 3 runs (26 atoms, 392 k-points, spin-polarised): from 20 s (bands at 16 k-points) to 24 s (bands at 51 k-points) on 16 vCPUs (AMD EPYC), summing to 65 s.", "Together these used 88 vCPU-minutes."]}}